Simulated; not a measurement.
{"formula": "Mg3Ag2Ga9", "space_group": "Immm", "property": "relaxed structure and formation energy", "method": {"name": "r²SCAN", "program": "dft", "known_error": "On alloys and other crystals with few anions or none in our tests, it missed measured formation enthalpies by 0.05 eV per atom and volumes by 1.5% on average. Its competing phases and elements may have used any of our builds. Put on one zero, their energies agreed within 0.13 meV per atom in nine of ten, but about one magnetic run in fifty ended in another state."}, "notes": ["A learned potential took the relaxation's first steps, and DFT finished it. No distortion of lower symmetry was looked for, except any that an order of spins or orbitals brings, so the crystal may be unstable against one.", "The hull is built from a list of measured and predicted phases of these elements, in the same method. Most of those were relaxed by a learned potential and then loosely by DFT, which in a few left the potential's cell as it was.", "In our tests the cohesive energies of 22 transition metals missed by 0.4 eV per atom on average, and a compound carries its elements' errors in proportion.", "The states at the Fermi level are averaged over about 0.1 eV.", "A label such as Mg1 counts that element's sites, in the structure's order.", "The formation energy is relative to hcp Mg, fcc Ag and α-Ga.", "Our list of phases has no other structure of this formula, so none was compared."], "structure": {"cell": {"a": 4.223, "b": 9.785, "c": 12.225}, "sites": [["Mg", "2a", 0, 0, 0], ["Mg", "4i", 0, 0, 0.2959], ["Ag", "4h", 0, 0.1725, 0.5], ["Ga", "2d", 0.5, 0, 0.5], ["Ga", "8l", 0, 0.2847, 0.1465], ["Ga", "8l", 0, 0.3729, 0.3485]], "relaxed_in": "r²SCAN", "before_relaxation": {"source": "a calculated one from the Alexandria database", "space_group": "Immm", "cell": {"a": 4.426, "b": 9.81, "c": 12.125}, "sites": [["Mg", "2a", 0, 0, 0], ["Mg", "4i", 0, 0, 0.287], ["Ag", "4h", 0, 0.1591, 0.5], ["Ga", "2d", 0.5, 0, 0.5], ["Ga", "8l", 0, 0.2809, 0.1472], ["Ga", "8l", 0, 0.3706, 0.3543]]}}, "values": {"formation_energy_eV_per_atom": -0.06, "energy_above_hull_meV_per_atom": 46, "cohesive_energy_eV_per_atom": 2.66, "band_gap_eV": 0.0, "states_at_fermi_level_per_eV_per_atom": 0.29, "unenhanced_sommerfeld_coefficient_mJ_per_K2_per_mol_of_atoms": 0.68, "density_g_per_cm3": 6.02, "volume_Å3_per_atom": 18.04, "magnetic_order": "none", "dimensions_of_bonding": 3, "is_polar": false, "nearest_neighbours_Å": {"Ga–Ga": 2.49, "Ag–Ga": 2.7, "Mg–Ag": 3.01, "Mg–Ga": 3.02}, "neighbours": {"Mg1": "12 Ga (8 at 3.07 and 4 at 3.31 Å) and 2 Mg at 3.62 Å", "Mg2": "2 Ag at 3.01 Å, 12 Ga at 3.02 to 3.33 Å and 1 Mg at 3.62 Å", "Ag": "8 Ga (4 at 2.70 and 4 at 2.80 Å) and 2 Mg at 3.01 Å", "Ga1": "4 Ag at 2.70 Å, 4 Ga at 2.77 Å and 4 Mg at 3.27 Å", "Ga2": "4 Ga (3 at 2.62 and 1 at 2.77 Å), 2 Ag at 2.80 Å and 4 Mg (2 at 3.07, 1 at 3.31 and 1 at 3.33 Å)", "Ga3": "4 Ga (1 at 2.49 and 3 at 2.62 Å), 1 Ag at 2.70 Å and 4 Mg (2 at 3.02 and 2 at 3.07 Å)"}, "shortest_distances_of_other_pairs_Å": {"Ag–Ag": 3.37}, "lowest_mixture_of_other_formulas": [{"formula": "Mg2Ga5", "space_group": "I4/mmm", "share_of_atoms": 0.75, "formation_energy_eV_per_atom": -0.137, "structure_is_from": "the Materials Project"}, {"formula": "Ag3Ga", "space_group": "R3", "share_of_atoms": 0.191, "formation_energy_eV_per_atom": -0.014, "structure_is_by_analogy": true}, {"formula": "Ga", "share_of_atoms": 0.059}], "energy_above_that_mixture_meV_per_atom": 46}, "notes_on_the_results": {"notes": ["The relaxed crystal is itself among the listed phases, one from Alexandria.", "No moments survive from a start with parallel spins."]}, "run_times": {"relaxation_and_ground_state": ["The learned potential PET-MAD, first guess at the structure, which DFT may not use (14 atoms): 12 s on 4 vCPUs (AMD EPYC).", "r²SCAN single point, 3 runs (14 atoms): from 13 s (135 k-points, light settings) to 22 s (135 k-points, spin-polarised, light settings) on 4 vCPUs (AMD EPYC), summing to 51 s.", "r²SCAN single point (14 atoms, 375 k-points): 10 s on 16 vCPUs (AMD EPYC).", "r²SCAN relaxation, 2 runs (14 atoms): 16 s (160 k-points, 6 steps) and 26 s (375 k-points, 7 steps) on 16 vCPUs (AMD EPYC).", "r²SCAN single point with band energies (14 atoms, 192 k-points, bands at 166 k-points): 16 s on 16 vCPUs (AMD EPYC).", "Together these used 22 vCPU-minutes."]}}